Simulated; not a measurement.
{"formula": "Ag5AuTe6", "space_group": "C2/m", "property": "optical response and colour of a metal", "method": {"name": "r²SCAN+rVV10", "program": "dft", "known_error": "In our tests on 21 metals, its reflectance near 633 nm missed the measured one by 4 percentage points in the median, but by 19 to 28 in copper, TiN and AuAl₂, and in an earlier test by 38 in VN."}, "notes": ["The spectrum is that of independent particles, without local fields or spin–orbit coupling. The free electrons' damping isn't calculated, but taken as 0.1 eV. The transitions between bands are smeared by 0.1 eV, and their lifetimes, which would smooth peaks and dips, are left out.", "A reflectance is a flat surface's at normal incidence, and the colour is that of its mirror reflection in daylight. They and ε are means over polarisations. The film is free-standing and has that mean ε, and the sunlight is AM1.5G. The sphere is far smaller than the wavelength, and a value for a range is a mean over photon energy. The dip is the lowest clear local minimum from 390 to 750 nm, and its place is only rough.", "r²SCAN+rVV10 puts the filled d bands of Ag too high, so any transitions from them begin too low, in a true metal by some tenths of an eV.", "The lowest plasmon is taken as the first energy at which ε₁ rises through zero with an ε₂ under 2, or under 5 if that zero is sharp. The strongest peak of energy loss can lie far higher."], "caution": "The crystal's structure or ground state is in some doubt; see the notes after the results.", "values": {"unscreened_plasma_energy_of_free_electrons_eV": 5.21, "least_unscreened_plasma_energy_over_polarisations_eV": 4.13, "polarisation_of_plasmon_and_onset": "in the direction in which the crystal conducts best", "lowest_plasmon_eV": 2.45, "interband_onset_eV": null, "width_of_clear_window_above_plasmon_eV": 0.0, "reflectance_percent": {"450 nm": 21, "550 nm": 56, "633 nm": 80, "650 nm": 82}, "permittivity_at_633_nm": {"ε1": -8.1, "ε2": 3.3}, "dip_in_reflectance": {"wavelength_nm": 480, "reflectance_percent": 15}, "interband_ε2": {"0.5 eV": 105, "0.75 eV": 48, "1 eV": 22, "1.25 eV": 11, "1.5 eV": 6.2, "2 eV": 2.8, "3 eV": 6.2, "5 eV": 6.3}, "plasmonic_quality_−ε1/ε2_at_633_nm": 2.5, "colour_CIELAB": {"L*": 79, "a*": 17, "b*": 45, "C*": 48}, "sunlight_absorbed_by_an_opaque_piece_percent": 29, "daylight_through_a_10_nm_film_percent": 71, "width_of_hyperbolic_range_eV": 0.0, "absorption_of_a_small_sphere_in_water_um2_per_um3": {"400 to 700 nm": 31, "700 to 1350 nm": 2.6}, "mean_interband_ε2_from_800_to_2500_nm": 31}, "structure": {"cell": {"a": 7.061, "b": 12.275, "c": 7.151, "beta": 109.8}, "sites": [["Ag", "2a", 0, 0, 0], ["Ag", "4g", 0, 0.3359, 0], ["Ag", "4h", 0, 0.1688, 0.5], ["Au", "2d", 0, 0.5, 0.5], ["Te", "4i", 0.2589, 0, 0.73], ["Te", "8j", 0.2461, 0.3359, 0.7552]], "relaxed_in": "r²SCAN+rVV10", "starting_structure": "a calculated one from the Alexandria database"}, "ground_state": {"method": "r²SCAN+rVV10", "program": "dft", "energy_above_hull_meV_per_atom": 53, "magnetic_order": "none"}, "notes_on_the_results": {"notes": ["The free electrons' plasma energy is 5.21 eV (5.9 at 54° from c, 5.4 along b and 4.1 at 34° from a). The plasmon is given for light polarised in the direction in which the crystal conducts best. With the transitions between bands, the lowest plasmon lies at 2.45 eV, where that polarisation's ε₁ rises through zero and ε₂, with the free electrons' part, is 2.4. With such a loss a zero counts only if its width is under a fifth of its energy, and this one's width is 0.34 eV.", "Up to 8 eV, the mean ε₂ of the transitions between bands has a local peak of 17 at 3.5 eV. For light polarised in the direction in which the crystal conducts best, the ε₂ of the transitions between bands is already over 1 at 0.3 eV, the lowest energy that is looked at, so no onset is given. It is over 1 at the plasmon, so no clear window, in which it would stay under 1, opens there.", "At 633 nm, depending on the polarisation, the reflectance runs from 75 to 83%, a contrast of 9 points by the unrounded values.", "Between 0.5 and 5 eV, a small sphere of it in water absorbs with its most prominent peak at 2.22 eV, where its cross-section for each volume is 95 μm² per μm³ and ε is −3.2 + 2.1i for the polarisation that absorbs most. The sphere's plasmon needs ε₁ near −3.5 and a small ε₂.", "From 6.89 eV to 7.04 eV, ε₁ is negative for one polarisation and positive for another, and that is the widest of several such stretches. But to count as hyperbolic it has to be larger in size than ε₂ in both, and no such range is 0.05 eV wide. Within that stretch it comes nearest at 6.95 eV, where ε is −0.20 + 2.4i at 3° from c and 0.20 + 2.3i nearly perpendicular to the bc plane.", "The remaining notes are on the crystal's structure and ground state.", "Another structure of this formula, one from Alexandria in space group P-1, lies 6 meV per atom below the crystal."]}, "run_times": {"this_property": ["r²SCAN+rVV10 single point with independent-particle optics (12 atoms, 6×6×6 k-mesh, 188 bands, k·p interpolation between the k-points): 3.4 min on 16 vCPUs (Intel Xeon)."]}}